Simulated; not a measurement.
{"material": "amorphous Al₀.₆Si₀.₄O₀.₆₈N₀.₆₈ on 4H-SiC", "family": "amorphous insulators on GaN and silicon carbide", "design": {"channel": "4H-SiC", "host": "Al", "guest": "Si", "share": 0.4, "nitrogen": 0.5}, "what": "band alignment of amorphous Al₀.₆Si₀.₄O₀.₆₈N₀.₆₈ on 4H-SiC(0001)", "method": "The line-up is the mean of 10 stacks in r²SCAN, and the insulator's edges are the median of 6 vibrating cells in dielectric-dependent PBE0. All were quenched with the learned potential PET-MAD. The channel's edges are HSE06's, with spin–orbit coupling. The code is our DFT code, but for the channel's lattice and spin–orbit shift and the permittivity, which are VASP's. The interfaces are abrupt, with no interlayer. A stack has a gap if r²SCAN gives it over 0.3 eV at its one k-point. The others are averaged in, and the barriers are unsound if they are the majority. The optical permittivity is from r²SCAN in VASP.", "check_against_measurements": {"summary": "Barriers for holes were compared with 18 photoemission values from three groups, mostly of simple oxides on GaN. A change of insulator within one group's values was 0.63 eV off, against 1.03 eV for predicting no change, but among the metal oxides alone it was hardly better than predicting no change. Barriers for electrons failed the same check (1.6 eV off, no better than no change), and oxynitrides, the interface's own dipole and the other properties are unchecked.", "properties": {"barrier for holes": {"bar": "missed, with an error in a change of 0.63 eV, where 0.5 was allowed and predicting no change gives 1.03", "least_change_taken_as_resolved": "0.65 eV"}}, "failed": {"barrier for electrons": "an error in a change of 1.63 eV, against a bar of 0.50 and 1.60 for predicting no change"}}, "known_limit": "Against 12 measured cases on GaN and SiC, ten of this method's conduction edges were within about 0.8 eV, as often high as low. MgO's was about 3 eV too low, and that of an oxide of Al and Ti 1.5 eV too high. So a change in the barrier for electrons between insulators was no better than predicting none.", "caveats": ["By our own rule, a cell is partly crystallised if its cations' strongest Bragg peak is over half a perfect crystal's. Glassy ones have 0.15 to 0.4 of it, and some lie between.", "The hybrid's gaps of these glasses can miss those of real films by about 2 eV either way. Silica's is 9.9 eV against a measured 8.9 (Afanas'ev and Stesmans, 2000), and MgO's barriers on GaN are 2.3 eV for holes and 0.1 for electrons, against a measured 1.2 and 2.8 (Supardan and colleagues, 2019)."], "against_photoemission": "This very pair wasn't compared. In the check's Al₂O₃ on 4H-SiC, the insulator's conduction edge over the channel's valence edge is 0.82 eV below one group's measured value, and the barrier for holes is 0.71 eV above one group's measured value. Nitrogen moves the valence edge, and this design may miss by another amount.", "percent_of_stacks_with_a_gap": 90.0, "channel_gap_ev": 3.137, "values": {"electron_barrier_ev": 1.428, "hole_barrier_ev": 0.956, "insulator_gap_ev": 5.521, "density_g_cm3": 2.615, "optical_permittivity": 3.04}, "standard_errors_of_sampling": {"electron_barrier_ev": 0.239, "hole_barrier_ev": 0.225, "insulator_gap_ev": 0.101, "density_g_cm3": 0.038, "optical_permittivity": 0.044}, "partly_crystallised_but_counted_with_the_rest": {"stacks": "0 of 10", "cells_of_the_glass": "0 of 6"}, "definitions": "The barrier for holes is the channel's valence edge less the insulator's, and that for electrons is the insulator's conduction edge less the channel's. By our own rule, the glass's valence edge passes over one filled level for every 20 anions, which in oxides usually puts it 0.2 to 0.7 eV under the highest, and with nitrogen can put it further. Its conduction edge passes over up to as many empty levels that are spread over fewer than ten atoms.", "run_times": ["r²SCAN and HSE06 on the channel's crystal in our DFT code (8 atoms): 8 s on 16 vCPUs (Intel Xeon).", "melt, quench and vibrations of the glass with PET-MAD, 6 runs (130 atoms): 3,363 to 4,250 s each on 4 vCPUs (AMD EPYC).", "r²SCAN relaxation of the glass in our DFT code, 6 runs (130 atoms): 141 to 482 s each on 16 vCPUs (AMD EPYC, Intel Xeon).", "levels of the glass in our DFT code, once with HSE06 and twice with dielectric-dependent PBE0, 6 runs (130 atoms): 267 to 592 s each on 16 vCPUs (Intel Xeon).", "melt and quench of the insulator on the channel with PET-MAD, 10 runs (300 atoms): 1,216 to 1,930 s each on 16 vCPUs (AMD EPYC, Intel Xeon).", "r²SCAN relaxation of the stack in our DFT code, 10 runs (396 atoms): 212 to 589 s each on 16 vCPUs (Intel Xeon)."]}